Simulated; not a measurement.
{"formula": "RbAuGeS3", "space_group": "C2/m", "property": "relaxed structure and formation energy", "method": {"name": "r²SCAN+rVV10", "program": "dft"}, "notes": ["The values with spin–orbit coupling rest on a further run, with no atom moved. All the others leave it out.", "The hull is built from a list of measured and predicted phases of these elements, in the same method. Most of those were relaxed by a learned potential and then loosely by DFT, which in a few left the potential's cell as it was.", "In our tests the cohesive energies of 22 transition metals missed by 0.4 eV per atom on average, and a compound carries its elements' errors in proportion.", "A label such as S1 counts that element's sites, in the structure's order.", "The formation energy is relative to bcc Rb, fcc Au, diamond Ge and orthorhombic S₈.", "Our list of phases has no other structure of this formula, so none was compared.", "The gap in r²SCAN+rVV10 is typically 20 to 30% too narrow, by our tests."], "values": {"formation_energy_eV_per_atom": -0.7, "energy_above_hull_meV_per_atom": 7, "cohesive_energy_eV_per_atom": 3.69, "band_gap_eV": 1.81, "gap_is_direct": false, "least_direct_gap_eV": 1.92, "density_g_per_cm3": 4.56, "volume_Å3_per_atom": 27.41, "magnetic_order": "none", "formation_energy_with_spin_orbit_eV_per_atom": -0.693, "band_gap_with_spin_orbit_eV": 1.75, "least_direct_gap_with_spin_orbit_eV": 1.89, "dimensions_of_bonding": 3, "is_polar": false, "nearest_neighbours_Å": {"Ge–S": 2.19, "Au–S": 2.3, "Rb–S": 3.5}, "neighbours": {"Rb": "8 S at 3.50 to 3.90 Å and 2 Au at 3.72 Å [1 more S at 4.26 Å]", "Au": "2 S at 2.30 Å (178° apart)", "Ge": "4 S (2 at 2.19, 1 at 2.26 and 1 at 2.27 Å) [GeS₄ tetrahedron, angles 97 to 119°]", "S1": "2 Ge at 2.26 and 2.27 Å (83° apart) and 2 Rb at 3.60 Å", "S2": "1 Ge at 2.19 Å, 1 Au at 2.30 Å (Ge–S–Au 97°) and 3 Rb (1 at 3.50, 1 at 3.64 and 1 at 3.90 Å)"}, "shortest_distances_of_other_pairs_Å": {"Ge–Ge": 3.0, "Au–Au": 3.29, "Au–Ge": 3.36, "Rb–Ge": 3.97}, "lowest_mixture_of_other_formulas": [{"formula": "Rb2Ge2S5", "space_group": "C2/c", "share_of_atoms": 0.75, "formation_energy_eV_per_atom": -0.922, "structure_is_from": "the Materials Project"}, {"formula": "AuS", "space_group": "C2/m", "share_of_atoms": 0.167, "formation_energy_eV_per_atom": -0.089, "structure_is_from": "our own calculations"}, {"formula": "Au", "share_of_atoms": 0.083}], "energy_above_that_mixture_meV_per_atom": 7}, "structure": {"cell": {"a": 12.872, "b": 7.139, "c": 7.715, "beta": 111.9}, "sites": [["Rb", "4i", 0.1542, 0, 0.7361], ["Au", "4g", 0, 0.2306, 0], ["Ge", "4i", 0.429, 0, 0.6163], ["S", "4i", 0.3832, 0, 0.3019], ["S", "8j", 0.127, 0.2353, 0.3029]], "relaxed_in": "r²SCAN+rVV10", "before_relaxation": {"source": "a calculated one from the Alexandria database", "space_group": "C2/m", "cell": {"a": 13.379, "b": 7.353, "c": 8.12, "beta": 111.15}, "sites": [["Rb", "4i", 0.1587, 0, 0.7128], ["Au", "4g", 0, 0.2402, 0], ["Ge", "4i", 0.4391, 0, 0.625], ["S", "4i", 0.3819, 0, 0.3224], ["S", "8j", 0.1145, 0.2415, 0.2933]]}}, "notes_on_the_results": {"notes": ["DFT reaches this structure both by itself and after a learned potential has taken the relaxation's first steps. No distortion of lower symmetry was looked for, except any that an order of spins or orbitals brings, so the crystal may be unstable against one.", "Through its 4 S, Ge shares an edge with 1 Ge. That count leaves out Rb and Au.", "No moments survive from a start with parallel spins.", "The band gap is indirect, from Γ to the zone-boundary point k = (0, 0, 0.5). The least direct gap lies at Γ. Here k is in the reciprocal axes of the conventional cell."], "on_the_method": {"known_error": "On compounds with a large volume per atom in our tests, it missed measured formation enthalpies by 0.06 eV per atom and volumes by 1.7% on average. Its competing phases and elements may have used any of our builds. Put on one zero, their energies agreed within 0.13 meV per atom in nine of ten, but about one magnetic run in fifty ended in another state."}}, "run_times": {"relaxation_and_ground_state": ["The learned potential PET-MAD, first guess at the structure, which DFT may not use (12 atoms): 15 s on 4 vCPUs (Intel Xeon).", "r²SCAN+rVV10 single point, 3 runs (12 atoms): from 7 s (3×3×3 k-mesh) to 28 s (3×3×3 k-mesh, spin-polarised) on 4 vCPUs (Intel Xeon), summing to 53 s.", "r²SCAN+rVV10 single point (12 atoms, 120 k-points): 13 s on 16 vCPUs (Intel Xeon).", "r²SCAN+rVV10 relaxation, 2 runs (12 atoms): 9 s (3×3×3 k-mesh, 8 steps) and 10 s (30 k-points, 7 steps) on 16 vCPUs (Intel Xeon).", "r²SCAN+rVV10 single point with band energies (12 atoms, 30 k-points, bands at 76 k-points): 19 s on 16 vCPUs (Intel Xeon).", "r²SCAN+rVV10 single point with band energies, 2 runs (12 atoms, 30 k-points): 13 s (bands at 11 k-points) and 33 s (bands at 21 k-points) on 4 vCPUs (Intel Xeon).", "r²SCAN+rVV10+SOC single point with band energies (12 atoms, 3×3×3 k-mesh, bands at 11 k-points): 6 s on 16 vCPUs (AMD EPYC).", "Together these used 23 vCPU-minutes."]}}